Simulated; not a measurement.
{"formula": "ZnAl2Se4", "space_group": "Fd-3m", "property": "dielectric response", "method": {"name": "r²SCAN perturbation theory, at 0 K", "program": "dft", "known_error": "In our tests against measurements, in r²SCAN, electronic permittivities of main-group and closed-shell compounds were typically 4% too high (65 crystals), and static ones under 20 were 4% off (85, mostly measured at room temperature)."}, "notes": ["The indices and the reflectance, at normal incidence, hold well below the gap and above the vibrations, and the polarisability is by Clausius and Mossotti's relation.", "Tensors have x along a and y in the plane of a and b, and a Born tensor is that of the atom at its site's listed position, with a row for each direction of the field.", "The listed frequencies are harmonic, at Γ and transverse, with each degenerate set given once. Stability away from Γ wasn't calculated.", "The remaining notes are on the crystal's structure and ground state.", "A real form can lie above another if it is made at high pressure or temperature. DFT can also misrank two forms, as r²SCAN puts rutile above anatase, and hcp Co above bcc.", "The gap in r²SCAN is typically 20 to 30% too narrow, by our tests."], "caution": "Some of these results are doubtful; see the notes after them.", "structure": {"origin_choice": 2, "cell": {"a": 10.592}, "sites": [["Zn", "8a", 0.125, 0.125, 0.125], ["Al", "16d", 0.5, 0.5, 0.5], ["Se", "32e", 0.259, 0.259, 0.259]], "relaxed_in": "r²SCAN", "starting_structure": "a calculated one from the Materials Project"}, "values": {"static_permittivity": 12.0, "electronic_permittivity": 7.05, "ionic_permittivity": 4.91, "refractive_index": 2.66, "principal_refractive_indices": [2.655, 2.655, 2.655], "birefringence": 0.0, "reflectance_below_the_gap": 0.205, "electronic_polarisability_Å3_per_formula_unit": 23.7, "static_permittivity_tensor": [[12.0, 0, 0], [0, 12.0, 0], [0, 0, 12.0]], "electronic_permittivity_tensor": [[7.05, 0, 0], [0, 7.05, 0], [0, 0, 7.05]], "born_charges_e": [{"site": "Zn", "mean": 2.37}, {"site": "Al", "mean": 3.11, "tensor": [[3.11, 0.35, 0.35], [0.35, 3.11, 0.35], [0.35, 0.35, 3.11]]}, {"site": "Se", "mean": -2.15, "tensor": [[-2.15, -0.27, -0.27], [-0.27, -2.15, -0.27], [-0.27, -0.27, -2.15]]}], "infrared_active_frequencies_cm-1": [92, 206, 282, 369], "permittivity_that_each_adds": [0.3, 0.83, 3.52, 0.25], "other_optical_frequencies_cm-1": [95, 105, 122, 132, 142, 178, 214, 230, 239, 241, 242, 385], "highest_polar_longitudinal_frequency_cm-1": 386}, "ground_state": {"method": "r²SCAN", "program": "dft", "energy_above_hull_meV_per_atom": 42, "magnetic_order": "none"}, "notes_on_the_results": {"notes": ["The k-mesh may be coarse for the vibrations. It wasn't refined further, since a small error in their forces would change the static permittivity by under 4%.", "Of the 4.91 that the ions add to the mean permittivity, 3.52 comes from the vibration at 282 cm⁻¹ (kinetic energy 84% Al and 16% Se) and 0.83 from that at 206 cm⁻¹ (57% Se and 42% Zn). The lowest vibration that adds 0.1 or more is at 92 cm⁻¹ (49% Se, 40% Zn and 11% Al), and adds 0.30. The polar vibrations' mean frequency, weighted by what each adds and taken over inverse squares, is 220 cm⁻¹.", "The lowest optical vibration's kinetic energy is 49% Se, 40% Zn and 11% Al, and the highest one's 98% Al.", "The structure's symmetry forbids piezoelectricity.", "The remaining notes are on the crystal's structure and ground state.", "The crystal lies 42 meV per atom above another structure of this formula, a measured one (COD 1537366) in space group I-4."]}, "run_times": {"this_property": ["r²SCAN DFPT Γ-point phonons, permittivity and Born charges with their ground state (14 atoms, 4×4×4 k-mesh, further k-points of its own for the field's response): 36 s on 16 vCPUs (AMD EPYC)."]}}